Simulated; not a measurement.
{"formula": "Sr(OH)2·H2O", "space_group": "Pmc2_1", "property": "Seebeck coefficient against doping and temperature", "of": {"carriers": "holes"}, "method": {"name": "Boltzmann equation at a constant relaxation time, on HSE06's bands with spin–orbit coupling, as our own script fitted them to its levels and r²SCAN's", "program": "The DFT code and BoltzTraP2 26.3.1", "known_error": "In our only tests with gaps over 1 eV in r²SCAN, on three oxides and TiCoSb, whose gaps reach 2.2 eV, it fell short of all 14 measured coefficients, typically by a third."}, "notes": ["BoltzTraP2 interpolated the bands from 142 k-points that symmetry leaves distinct, and misses further points near the edges by about 1 meV.", "Each mass is that of one parabolic band with as many holes and the same conductivity or Seebeck coefficient.", "While one sign of carrier conducts, the coefficient depends on how the relaxation time changes with energy, and not on its length. The second set of values has scattering in proportion to the density of states, which in doped crystals missed measurements by more, nearly always falling short, and sometimes had the wrong sign.", "Doping only moves the Fermi level in the static crystal's bands, which is crude at 10²¹ per cm³. Phonon drag and polarons are left out, and whether the crystal can be so doped or so heated isn't calculated.", "The remaining notes are on the crystal's structure and ground state.", "The gap in r²SCAN+rVV10 is typically 20 to 30% too narrow, by our tests."], "caution": "Some of these results are doubtful; see the notes after them.", "structure": {"cell": {"a": 3.646, "b": 6.117, "c": 6.578}, "sites": [["Sr", "2a", 0, 0.1317, 0], ["O", "2a", 0, 0.2837, 0.3767], ["O", "2b", 0.5, 0.0632, 0.7162], ["O", "2b", 0.5, 0.4426, 0.011], ["H", "2b", 0.5, 0.2029, 0.648], ["H", "2b", 0.5, 0.4696, 0.1556], ["H", "4c", 0.2091, 0.3766, 0.4245]], "relaxed_in": "r²SCAN+rVV10", "starting_structure": "a calculated one from the Materials Project"}, "values": {"net_doping_per_cm3": [1e+18, 1e+19, 1e+20, 1e+21], "seebeck_coefficient_microvolt_per_K": {"300 K": [686, 488, 292, 120], "600 K": [779, 580, 383, 194], "900 K": [828, 630, 432, 237]}, "seebeck_coefficient_with_scattering_by_density_of_states_microvolt_per_K": {"300 K": [635, 437, 243, 73], "600 K": [719, 520, 323, 134], "900 K": [769, 571, 373, 178]}, "seebeck_coefficient_by_axis_microvolt_per_K": {"a": {"300 K": [694, 496, 301, 132], "600 K": [791, 593, 395, 206], "900 K": [837, 638, 440, 245]}, "b": {"300 K": [636, 438, 243, 97], "600 K": [803, 606, 412, 254], "900 K": [921, 724, 527, 342]}, "c": {"300 K": [681, 483, 286, 109], "600 K": [762, 564, 366, 176], "900 K": [809, 611, 413, 218]}}, "conductivity_over_relaxation_time_1e18_per_ohm_m_s": {"300 K": [0.0073, 0.073, 0.72, 6.3], "600 K": [0.0057, 0.057, 0.57, 5.2], "900 K": [0.0043, 0.043, 0.42, 4.0]}, "conductivity_over_relaxation_time_by_axis_1e18_per_ohm_m_s": {"a": {"300 K": [0.011, 0.11, 1.1, 9.9], "600 K": [0.0092, 0.092, 0.92, 8.7], "900 K": [0.0073, 0.073, 0.72, 6.9]}, "b": {"300 K": [0.00058, 0.0057, 0.053, 0.31], "600 K": [0.00037, 0.0037, 0.036, 0.32], "900 K": [0.00037, 0.0037, 0.037, 0.37]}, "c": {"300 K": [0.011, 0.11, 1.0, 8.8], "600 K": [0.0076, 0.075, 0.74, 6.6], "900 K": [0.0052, 0.052, 0.51, 4.7]}}, "fermi_level_below_the_valence_band_top_eV": {"300 K": [-0.15, -0.09, -0.02, 0.06], "600 K": [-0.35, -0.23, -0.11, 0.02], "900 K": [-0.58, -0.41, -0.23, -0.04]}, "conductivity_mass_in_electron_masses": {"300 K": [3.8, 3.8, 3.9, 4.4], "600 K": [4.9, 4.9, 5.0, 5.4], "900 K": [6.6, 6.6, 6.6, 7.1]}, "seebeck_mass_in_electron_masses": {"300 K": [4.5, 4.5, 4.5, 4.5], "600 K": [4.5, 4.6, 4.6, 4.6], "900 K": [4.4, 4.4, 4.4, 4.4]}, "highest_power_factor_over_relaxation_time_1e10_W_per_m_K2_s": {"300 K": 9.3, "600 K": 20, "900 K": 22}, "doping_at_that_power_factor_per_cm3": {"300 K": 7e+20, "600 K": 1e+21, "900 K": 1e+21}, "seebeck_coefficient_at_that_power_factor_microvolt_per_K": {"300 K": 144, "600 K": 194, "900 K": 237}, "gap_of_these_bands_eV": 6.33}, "ground_state": {"method": "r²SCAN+rVV10", "program": "dft", "energy_above_hull_meV_per_atom": 0, "magnetic_order": "none"}, "notes_on_the_results": {"notes": ["The bands are r²SCAN's, corrected by a fit to HSE06's own levels at 55 k-points. Near the edges the fit misses a point that is left out of it by about 1 meV, on average.", "The bands have a gap of 6.33 eV, against a gap of 5.10 eV in r²SCAN with spin–orbit coupling.", "Within 0.3 eV of their top, the valence bands have maxima at the zone-boundary point k = (0, 0.5, 0) (one valley), at Γ (one valley, 0.11 eV lower) and at a point near k = (0.19, 0, 0.5) (2 valleys, 0.21 eV lower). Here k is in the reciprocal axes of the conventional cell. Valleys with a barrier of under 15 meV between them count as one.", "The values without an axis are for grains of all orientations side by side. It can conduct under 5% as well along b as it does at best, so the coefficient there is of little use.", "The highest power factor is sought among the dopings of 10¹⁷ to 10²¹ per cm³ that give the coefficient the carriers' own sign, and leave the Fermi level within 0.5 eV of the gap. At 600 and 900 K it is still rising at one of those limits.", "The remaining notes are on the crystal's structure and ground state.", "Learned potentials relaxed some other structures of this formula and put them higher, and DFT didn't calculate them, so one may still be lower."]}, "run_times": {"this_property": ["r²SCAN single point, 2 runs (16 atoms): 5 s (60 k-points) and 10 s (240 k-points) on 4 vCPUs (AMD EPYC).", "r²SCAN single point with band energies (16 atoms, 60 k-points, bands at 102 k-points): 7 s on 16 vCPUs (AMD EPYC).", "r²SCAN single point with band energies (16 atoms, 60 k-points, bands at 15 k-points): 5 s on 4 vCPUs (AMD EPYC).", "r²SCAN+SOC single point with band energies, 4 runs (16 atoms, 60 k-points): from 7 s (bands at 12 k-points) to 15 s (bands at 83 k-points) on 16 vCPUs (AMD EPYC), summing to 45 s.", "Gaussian-process model of a hybrid's correction to the bands, 3 runs: 1 to 2 s each on 4 vCPUs (AMD EPYC), summing to 5 s.", "HSE06+SOC single point with band energies, 2 runs (16 atoms, 45 k-points, light settings): 46 s (bands at 19 k-points) and 69 s (bands at 24 k-points) on 16 vCPUs (AMD EPYC).", "BoltzTraP2, band interpolation and Boltzmann transport (16 atoms, 18 bands, 142 irreducible k-points): 8 s on 4 vCPUs (AMD EPYC).", "BoltzTraP2, band interpolation and search for valleys (16 atoms, 18 bands, 142 irreducible k-points): 4 s on 4 vCPUs (AMD EPYC).", "Together these used 47 vCPU-minutes."]}}